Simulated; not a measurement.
{"formula": "MnHfSe3", "space_group": "Ama2", "property": "band gap and magnetic moments under pressure", "method": {"name": "r²SCAN+rVV10, from cells of slightly less and more volume with the shape and atoms relaxed, at 0 K", "program": "dft", "known_error": "In our tests of r²SCAN on nine mostly stiff crystals without moments, the gap's dE/d ln V was on average 1.0 eV from the measured one and its dE/dP 7 meV per GPa, though a soft crystal's error per GPa can be many times that, and those tests say nothing of a magnet's slopes."}, "notes": ["Its molecules, chains or layers are only weakly bound to one another, so the modulus, and any slope per GPa, is rough.", "The slopes leave out spin–orbit coupling, which can change them.", "The remaining notes are on the crystal's structure and ground state.", "Without a U, the gap in r²SCAN+rVV10 of a compound with moments on an open d shell can be several times too narrow.", "r²SCAN+rVV10 can choose the wrong magnetic order, or give one to a crystal that really has none."], "caution": "Some of these results are doubtful; see the notes after them.", "structure": {"cell": {"a": 3.803, "b": 19.097, "c": 6.582}, "sites": [["Mn", "4b", 0.25, 0.1529, 0], ["Hf", "4b", 0.25, 0.3433, 0.0416], ["Se", "4b", 0.25, 0.0911, 0.3515], ["Se", "4b", 0.25, 0.2494, 0.6852], ["Se", "4b", 0.25, 0.4188, 0.3517]], "relaxed_in": "r²SCAN+rVV10", "starting_structure": "a calculated one from the Alexandria database"}, "values": {"gap_slope_with_pressure_meV_per_GPa": -106, "gap_slope_with_log_volume_eV": 3.09, "least_direct_gap_slope_with_log_volume_eV": 3.06, "log_moment_slope_with_log_volume": 0.1, "hydrostatic_bulk_modulus_GPa": 29.3}, "ground_state": {"method": "r²SCAN+rVV10", "program": "dft", "energy_above_hull_meV_per_atom": 92, "band_gap_eV": 0.87, "band_gap_with_spin_orbit_eV": 0.87, "magnetic_order": "antiferromagnetic"}, "notes_on_the_results": {"notes": ["With 2% less and more volume (steps of 0.02 in ln V), and the shape and atoms relaxed, in the same magnetic order, the pressure changes by +0.66 and −0.51 GPa, which is a bulk modulus of 29.3 GPa. Each 1% of volume changes a by 0.14%, b by 0.64% and c by 0.22%.", "The r²SCAN+rVV10 gap changes by −64 meV when squeezed and by +60 meV when stretched, so dE/d ln V is 3.09 eV and dE/dP is −105.6 meV per GPa.", "The least direct gap changes by −63 meV when squeezed and by +59 meV when stretched, so its dE/d ln V is 3.06 eV and its dE/dP is −104.6 meV per GPa.", "The integral of the spin density's size, which is 0.95 μB per atom, changes by −0.22% when squeezed and by +0.19% when stretched, so d ln m/d ln V is 0.10.", "In this method a strain lowers the structure's energy, so it is mechanically unstable, and these results are for it with its symmetry kept.", "The remaining notes are on the crystal's structure and ground state.", "The crystal's relaxation moved far from the starting structure.", "A non-collinear magnetic order, of which none was calculated, is likely to be lower.", "In its magnetic order, a distortion strains the crystal by up to 0.3% and shifts atoms by up to 0.03 Å, which is averaged out in the structure that is given."]}, "run_times": {"this_property": ["r²SCAN+rVV10 relaxation in a fixed cell, 9 runs (20 atoms, 100 k-points, spin-polarised): from 89 s (4 steps) to 3.5 min (6 steps) on 16 vCPUs, summing to 20 min.", "r²SCAN+rVV10 single point with band energies, 3 runs (20 atoms, 100 k-points, spin-polarised): from 44 s (bands at 35 k-points) to 79 s (bands at 36 k-points) on 16 vCPUs, summing to 3.1 min.", "Together these used 6.2 vCPU-hours."]}}